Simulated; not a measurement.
{"formula": "Zr6FeSi2", "space_group": "P-62m", "property": "electric field gradients and quadrupole couplings", "method": {"name": "r²SCAN", "program": "dft", "known_error": "In our tests on 74 crystals, none a known magnet or with a U, 83 quadrupole couplings lay typically 10% from the measured ones, but small ones can be far off, and in four salts with nearly degenerate d orbitals Fe's Mössbauer splittings were mostly 1.6 to 3 times too large."}, "notes": ["The gradients are for atoms at rest. Vzz is the tensor's principal value of largest size. A coupling is the size of eQVzz/h, for the isotope's tabulated quadrupole moment Q (Stone, IAEA, INDC(NDS)-0833, 2021). A site's number counts its element's sites in the structure's order.", "The gradients are those of the magnetic state, whose order, uneven filling of the orbitals or slight distortion can give a site a gradient or an asymmetry that the structure's symmetry forbids. Where it makes a site's atoms differ, the largest is given. An NQR line leaves out the hyperfine field of that order, which would split it.", "The remaining notes are on the crystal's structure and ground state.", "r²SCAN puts the magnetic metals Cr, Fe and Co too low in energy beside many of their compounds, so one that has been made can seem unstable, most of all where that element is among its competing phases.", "r²SCAN can give a metal moments that are too large, or that the real one lacks, and can choose the wrong order."], "caution": "Some of these results are doubtful; see the notes after them.", "structure": {"cell": {"a": 7.453, "c": 3.649}, "sites": [["Zr", "3f", 0.4127, 0, 0], ["Zr", "3g", 0.7495, 0, 0.5], ["Fe", "1a", 0, 0, 0], ["Si", "2d", "1/3", "2/3", 0.5]], "relaxed_in": "r²SCAN", "starting_structure": "a calculated one from the Alexandria database"}, "values": {"sites": {"Zr1": {"Vzz_1e21_V_per_m2": 1.34, "asymmetry": 0.6, "Vzz_axis": "at right angles to c", "isotope": "91Zr", "quadrupole_coupling_size_MHz": 5.68, "highest_NQR_line_MHz": 1.61}, "Zr2": {"Vzz_1e21_V_per_m2": 0.84, "asymmetry": 0.18, "Vzz_axis": "at right angles to c", "isotope": "91Zr", "quadrupole_coupling_size_MHz": 3.56, "highest_NQR_line_MHz": 1.06}, "Fe": {"Vzz_1e21_V_per_m2": 2.81, "asymmetry": 0.0}, "Si": {"Vzz_1e21_V_per_m2": 1.82, "asymmetry": 0.0}}}, "ground_state": {"method": "r²SCAN", "program": "dft", "energy_above_hull_meV_per_atom": 101, "magnetic_order": "ferromagnetic", "kind_of_order_is_decided_in_this_method": false}, "notes_on_the_results": {"notes": ["At Fe and Si, a coarser mesh of k-points may change the gradient by up to a quarter, or by 0.04 × 10²¹ V/m² where it is small.", "The remaining notes are on the crystal's structure and ground state.", "The magnetic order is undecided, since the lowest states are too close to rank with confidence."]}, "run_times": {"this_property": ["r²SCAN single point with electric field gradients, 2 runs (9 atoms, spin-polarised): 44 s (1,377 k-points) and 63 s (2,662 k-points) on 16 vCPUs (AMD EPYC)."]}}